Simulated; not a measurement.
{"formula": "Ca2Mn2Zn15", "space_group": "R-3m", "property": "Bader charges", "method": {"name": "r²SCAN, with Bader's analysis of the density", "program": "our DFT code", "known_error": "In our tests on over 100 crystals, our DFT code's and VASP's mean charges of an element differed by 0.01 e in the median, and by about 0.3 e at most, in perchlorates, where our DFT code's match a calculation with all the electrons."}, "notes": ["Sites are numbered by element in the order of the structure's list, and are given only where an element's atoms differ by 0.05 e or more.", "A Bader charge is not an oxidation state: in a salt it's usually smaller, and in an alloy it also counts how the atoms share the space.", "Our own script averages the atoms' charges, and gives any maximum of the density on a bond between two like atoms of a non-metal or metalloid to those atoms.", "Electrons between the atoms, as in an electride, count as an atom's unless the density has a maximum there.", "The remaining notes are on the crystal's structure and ground state.", "r²SCAN can give a metal moments that are too large, or that the real one lacks, and can choose the wrong order."], "caution": "The crystal's structure or ground state is in some doubt; see the notes after the results.", "structure": {"cell": {"a": 8.977, "c": 12.989}, "sites": [["Ca", "6c", 0, 0, 0.3423], ["Mn", "6c", 0, 0, 0.0977], ["Zn", "9d", 0.5, 0, 0.5], ["Zn", "18f", 0.2911, 0, 0], ["Zn", "18h", 0.1654, 0.8346, 0.4853]], "relaxed_in": "r²SCAN", "starting_structure": "a calculated one from the Alexandria database"}, "values": {"mean_charges_e": {"Ca": 1.36, "Mn": 0.34, "Zn": -0.23}, "charges_of_unlike_sites_e": {"Zn1": -0.26, "Zn2": -0.17, "Zn3": -0.26}, "mean_basin_volumes_Å3": {"Ca": 14.0, "Mn": 14.6, "Zn": 16.3}}, "ground_state": {"method": "r²SCAN", "program": "our DFT code", "energy_above_hull_meV_per_atom": 19, "magnetic_order": "antiferromagnetic"}, "notes_on_the_results": {"notes": ["The remaining notes are on the crystal's structure and ground state.", "In its magnetic order, a distortion shifts atoms by up to 0.01 Å, which is averaged out in the structure that is given."]}, "run_times": {"this_property": ["Our DFT code, r²SCAN single point with Bader charges (38 atoms, 144 k-points, spin-polarised): 1.8 min on 16 vCPUs (AMD EPYC)."]}}